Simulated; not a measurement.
{"material": "amorphous SiO₂/largely crystalline HfO₂ with an oxide layer of 50% Ag and 50% Mg", "family": "dipole layers between amorphous silica and largely crystalline hafnia", "design": {"dopant": "Mg", "codopant": "Ag", "share": 50}, "added_cations_1e14_per_cm2": {"Ag": 3.63, "Mg": 3.63}, "method": "Learned potentials made this structure. NEP89 quenched the two films, and PET-MAD relaxed them, and then, with every mass set to 25 u, melted the middle of the stack at 5000 K, held it at 3200 K for 4.5 ps, cooled it to 1400 K in 9 ps and then to 100 K, and relaxed it. r²SCAN at 500 eV (PAW, Γ point, dipole correction) then relaxed it for up to 12 steps, towards 0.12 eV/Å. Atoms tagged 0 stayed where the potentials put them, and those tagged 2 moved as one body. The undoped stacks' and crystalline oxides' values were calculated beforehand in the DFT code, with the same PAW files. A threshold shift is the vacuum step of a blank, which is the same stack with a layer of HfO₂, less this stack's.", "check_against_measurements": "This method missed its check: for six elements, differences between mean shifts were 0.32 V off, where 0.25 was allowed and predicting no change gives 0.44. That supports a large change's direction, and not its size. The other quantities are unchecked. No measured shift was compared for Ag.", "limits": "There is no silicon channel, gate metal or fixed charge, and the layer was put at the interface by hand. The potentials have no explicit long-range electrostatics. PET-MAD's energies favour large dipoles more than r²SCAN's do, so it probably exaggerates differences between layers. The slab's free faces can set its gap. The melt's height is fixed by an assumed volume for each oxide, which the added thickness mostly repeats.", "note": "This is one small glass. Its step scatters from glass to glass by 0.6 to 1.2 V, depending on the layer, so only the mean of many is a prediction. A state's shares are as the DFT code divides it among the atoms, and another division would give other shares.", "zero_of_the_shifts": "The blank only adds HfO₂ to HfO₂, which should shift nothing, yet its vacuum step lies 0.26 ± 0.05 V from that of the stack with no layer, for an unknown cause. So the zero of these shifts is unsure by about that much, and those from the blank were mostly more negative than the measured ones.", "threshold_shift_of_all_cells_V": {"mean": -0.776, "standard_error": 0.081, "cells": 123, "mean_from_the_stack_with_no_layer": -0.506}, "r2SCAN": {"vacuum_step_hafnia_less_silica_eV": -0.449, "slab_gap_eV": 2.621, "highest_filled_state_shares": {"O": 0.44, "Si": 0.01, "Hf": 0.01, "Mg": 0.01, "Ag": 0.52}, "lowest_empty_state_shares": {"O": 0.41, "Si": 0.06, "Hf": 0.01, "Mg": 0.04, "Ag": 0.49}, "threshold_shift_V": -0.527, "largest_force_left_eV_per_angstrom": 0.779, "dopants": {"Ag": {"effective_coordination_number": 3.38, "oxygen_bond_angstrom": 2.374, "share_of_its_oxygens_on_Si": 0.69, "share_of_its_oxygens_on_Hf": 0.54}, "Mg": {"effective_coordination_number": 3.98, "oxygen_bond_angstrom": 1.996, "share_of_its_oxygens_on_Si": 0.86, "share_of_its_oxygens_on_Hf": 0.36}}, "Si_O_Si_bridges": 43, "oxygens_on_one_Si": 11, "O_O_bonds": 0}, "structure_from_the_learned_potentials": {"cell_angstrom": [10.5, 10.5, 28.0], "elements": "O O O O O O Si O Si Si Si O O O O O Si Si Si O O O O O O Si Si Si O O O Si O O O O Si O O O O Si O O O O Si Si O O Si Si O O Si O O O O O Si Si Si Si O O O Si O O O Si O O Hf O O Hf O Hf O O O Hf O Hf O O O O Hf O Hf Hf Hf Hf O O O O O O Hf O O O Hf O Hf O O O O Hf O O Hf Hf O O O Hf O O Hf O Hf O O O Hf Hf O O O Hf Hf O O O O Hf O O O Mg Mg Mg O O O Ag O Mg Ag Ag O Ag", "tags": "10111001101101000101001001100010000101111001000010001111001111100101010121112212222122111221211121121122211112112222121221122112211122122111222111111111111111", "positions_angstrom": [[8.17, 2.764, 9.521], [5.072, 6.774, 6.303], [4.673, 6.694, 9.899], [9.821, 5.264, 9.887], [1.022, 8.731, 12.194], [7.881, 7.636, 5.966], [1.552, 8.604, 6.308], [5.732, 8.892, 10.475], [3.327, 5.766, 9.548], [4.148, 9.952, 6.141], [7.965, 0.37, 11.52], [9.873, 7.529, 14.812], [2.979, 3.093, 6.21], [4.162, 2.411, 12.158], [3.766, 5.393, 8.033], [9.77, 1.144, 8.397], [4.413, 2.364, 6.442], [5.554, 9.186, 12.082], [8.202, 1.289, 8.801], [3.443, 4.432, 10.536], [1.189, 4.68, 7.792], [5.832, 3.13, 6.134], [1.946, 1.131, 11.901], [2.469, 7.542, 7.173], [9.342, 5.638, 5.244], [9.112, 6.157, 14.293], [3.531, 0.952, 11.712], [9.357, 4.074, 5.691], [6.7, 7.83, 8.157], [0.802, 9.751, 7.172], [1.731, 6.225, 9.56], [0.252, 5.694, 8.653], [4.373, 0.968, 5.593], [9.897, 6.681, 7.652], [2.63, 5.498, 5.71], [7.312, 6.737, 10.603], [3.447, 0.871, 8.595], [8.123, 4.667, 11.557], [0.567, 9.82, 9.74], [5.986, 3.483, 10.7], [9.67, 6.224, 12.65], [7.42, 2.819, 6.413], [1.883, 1.278, 8.411], [5.001, 4.987, 12.599], [0.444, 3.66, 5.603], [4.423, 2.023, 8.03], [1.805, 4.212, 6.335], [0.62, 0.262, 8.411], [6.89, 10.079, 12.421], [3.784, 10.035, 7.733], [9.432, 7.019, 6.112], [6.34, 7.835, 6.58], [4.286, 10.181, 12.411], [9.63, 7.721, 10.606], [6.117, 7.521, 9.709], [7.508, 6.017, 14.175], [8.34, 2.939, 5.005], [7.462, 1.465, 7.347], [5.517, 7.776, 12.861], [3.806, 0.706, 10.131], [4.647, 3.832, 11.543], [9.022, 6.202, 11.034], [2.829, 5.948, 15.689], [3.541, 6.37, 6.758], [8.438, 3.956, 7.089], [7.671, 0.234, 9.886], [2.795, 9.296, 5.435], [7.579, 3.263, 10.94], [5.598, 9.187, 6.015], [7.906, 1.967, 11.918], [0.24, 7.899, 5.569], [10.458, 9.068, 11.076], [7.685, 3.101, 20.977], [0.648, 3.134, 17.318], [2.055, 6.605, 18.886], [1.044, 1.342, 18.979], [7.684, 10.102, 20.977], [3.846, 1.347, 21.474], [3.563, 1.329, 19.364], [1.181, 6.596, 22.569], [7.728, 1.349, 22.934], [10.213, 6.598, 21.175], [10.212, 3.098, 21.177], [7.449, 3.077, 18.832], [2.475, 4.847, 22.945], [1.181, 3.096, 22.569], [0.993, 8.358, 19.18], [3.504, 10.136, 17.378], [5.961, 10.109, 17.31], [7.728, 4.848, 22.932], [6.435, 3.095, 22.564], [3.552, 8.299, 19.307], [9.098, 4.847, 21.461], [2.102, 3.118, 18.833], [4.823, 4.744, 17.535], [7.435, 10.134, 18.833], [0.035, 1.346, 22.99], [0.995, 4.857, 19.088], [8.718, 10.059, 17.273], [5.288, 1.346, 22.995], [6.298, 4.786, 18.999], [6.278, 8.409, 19.162], [1.181, 10.095, 22.57], [0.034, 4.848, 22.991], [2.434, 6.6, 20.988], [3.56, 4.932, 19.194], [9.982, 4.929, 17.603], [8.814, 4.841, 19.299], [4.778, 1.33, 17.758], [10.211, 10.096, 21.178], [0.607, 6.654, 17.394], [3.513, 3.004, 17.398], [4.959, 10.096, 21.182], [6.435, 6.595, 22.563], [2.476, 1.35, 22.946], [5.288, 8.345, 22.995], [4.819, 8.438, 17.757], [9.098, 1.347, 21.462], [8.703, 3.117, 17.292], [2.433, 3.101, 20.986], [7.686, 6.6, 20.976], [7.312, 6.596, 18.87], [6.272, 1.375, 19.119], [2.476, 8.349, 22.943], [3.847, 8.346, 21.472], [8.802, 8.386, 19.323], [10.007, 8.337, 17.697], [5.288, 4.846, 22.994], [7.727, 8.348, 22.931], [9.642, 4.885, 15.217], [2.101, 10.094, 18.843], [10.074, 1.3, 17.46], [0.034, 8.345, 22.991], [4.959, 3.096, 21.182], [1.76, 4.805, 15.701], [6.435, 10.095, 22.564], [9.099, 8.346, 21.461], [0.705, 9.994, 17.294], [8.822, 1.33, 19.249], [4.36, 5.322, 15.515], [4.96, 6.595, 21.18], [3.846, 4.846, 21.473], [2.433, 10.102, 20.987], [5.768, 6.66, 17.427], [3.163, 6.786, 17.125], [6.672, 6.008, 12.409], [4.469, 6.443, 13.798], [0.955, 7.467, 13.56], [2.664, 6.952, 14.406], [5.989, 3.04, 17.166], [9.416, 10.203, 11.758], [7.203, 4.236, 15.582], [10.296, 1.507, 15.391], [0.507, 3.411, 15.332], [9.629, 9.788, 14.805], [0.852, 1.127, 13.644], [8.624, 6.624, 17.388], [1.41, 2.919, 10.608]]}, "structure_after_r2SCAN": {"cell_angstrom": [10.5, 10.5, 28.0], "elements": "O O O O O O Si O Si Si Si O O O O O Si Si Si O O O O O O Si Si Si O O O Si O O O O Si O O O O Si O O O O Si Si O O Si Si O O Si O O O O O Si Si Si Si O O O Si O O O Si O O Hf O O Hf O Hf O O O Hf O Hf O O O O Hf O Hf Hf Hf Hf O O O O O O Hf O O O Hf O Hf O O O O Hf O O Hf Hf O O O Hf O O Hf O Hf O O O Hf Hf O O O Hf Hf O O O O Hf O O O Mg Mg Mg O O O Ag O Mg Ag Ag O Ag", "tags": "10111001101101000101001001100010000101111001000010001111001111100101010121112212222122111221211121121122211112112222121221122112211122122111222111111111111111", "positions_angstrom": [[8.14, 2.759, 9.5], [5.072, 6.774, 6.303], [4.606, 6.7, 9.884], [9.782, 5.264, 9.865], [0.769, 8.77, 12.243], [7.881, 7.636, 5.966], [1.552, 8.604, 6.308], [5.566, 8.94, 10.39], [3.265, 5.765, 9.526], [4.148, 9.952, 6.141], [7.787, 0.371, 11.428], [9.332, 7.459, 14.735], [2.979, 3.093, 6.21], [4.037, 2.41, 12.128], [3.766, 5.393, 8.033], [9.77, 1.144, 8.397], [4.413, 2.364, 6.442], [5.336, 9.186, 12.004], [8.202, 1.289, 8.801], [3.318, 4.396, 10.448], [1.189, 4.68, 7.792], [5.832, 3.13, 6.134], [1.814, 1.111, 11.87], [2.469, 7.542, 7.173], [9.342, 5.638, 5.244], [8.614, 6.092, 14.133], [3.383, 0.963, 11.683], [9.357, 4.074, 5.691], [6.7, 7.83, 8.157], [0.802, 9.751, 7.172], [1.686, 6.264, 9.53], [0.252, 5.694, 8.653], [4.373, 0.968, 5.593], [9.897, 6.681, 7.652], [2.63, 5.498, 5.71], [7.218, 6.815, 10.514], [3.447, 0.871, 8.595], [7.921, 4.686, 11.404], [0.529, 9.797, 9.72], [5.829, 3.416, 10.555], [9.342, 6.278, 12.561], [7.42, 2.819, 6.413], [1.883, 1.278, 8.411], [4.871, 4.984, 12.431], [0.444, 3.66, 5.603], [4.423, 2.023, 8.03], [1.805, 4.212, 6.335], [0.62, 0.262, 8.411], [6.726, 10.04, 12.334], [3.784, 10.035, 7.733], [9.432, 7.019, 6.112], [6.34, 7.835, 6.58], [4.124, 10.198, 12.408], [9.538, 7.708, 10.49], [6.014, 7.572, 9.654], [7.022, 6.055, 13.956], [8.34, 2.939, 5.005], [7.462, 1.465, 7.347], [5.266, 7.774, 12.739], [3.782, 0.71, 10.131], [4.518, 3.791, 11.442], [8.869, 6.212, 10.924], [2.216, 5.224, 14.817], [3.541, 6.37, 6.758], [8.438, 3.956, 7.089], [7.525, 0.235, 9.802], [2.795, 9.296, 5.435], [7.419, 3.253, 10.852], [5.598, 9.187, 6.015], [7.691, 1.953, 11.856], [0.24, 7.899, 5.569], [10.318, 9.058, 11.002], [6.799, 2.76, 20.325], [-0.073, 2.929, 16.619], [1.219, 6.178, 18.242], [0.195, 1.024, 18.291], [6.798, 9.761, 20.326], [2.96, 1.007, 20.822], [2.701, 0.993, 18.706], [0.295, 6.256, 21.917], [6.843, 1.009, 22.282], [9.327, 6.258, 20.524], [9.326, 2.757, 20.526], [6.582, 2.755, 18.201], [1.59, 4.506, 22.294], [0.295, 2.756, 21.918], [0.176, 8.008, 18.467], [2.71, 9.807, 16.732], [5.209, 9.842, 16.647], [6.842, 4.508, 22.28], [5.55, 2.755, 21.912], [2.693, 7.888, 18.561], [8.212, 4.507, 20.81], [1.281, 2.782, 18.211], [3.937, 4.388, 16.952], [6.656, 9.838, 18.186], [-0.851, 1.006, 22.338], [0.117, 4.482, 18.576], [7.926, 9.783, 16.601], [4.403, 1.005, 22.343], [5.433, 4.512, 18.334], [5.44, 8.126, 18.54], [0.296, 9.755, 21.918], [-0.852, 4.507, 22.34], [1.549, 6.26, 20.336], [2.713, 4.521, 18.668], [9.143, 4.562, 17.066], [7.9, 4.508, 18.689], [3.969, 1.02, 17.128], [9.325, 9.756, 20.527], [-0.212, 6.242, 16.813], [2.692, 2.669, 16.763], [4.073, 9.756, 20.53], [5.549, 6.255, 21.911], [1.59, 1.009, 22.295], [4.402, 8.005, 22.343], [4.076, 8.212, 17.148], [8.213, 1.006, 20.81], [7.906, 2.782, 16.691], [1.548, 2.761, 20.335], [6.8, 6.26, 20.325], [6.457, 6.297, 18.217], [5.415, 1.041, 18.519], [1.59, 8.008, 22.292], [2.962, 8.006, 20.821], [7.951, 8.066, 18.624], [9.225, 7.991, 16.973], [4.402, 4.506, 22.343], [6.842, 8.008, 22.28], [9.049, 4.704, 14.871], [1.257, 9.75, 18.162], [9.267, 1.005, 16.791], [-0.852, 8.005, 22.34], [4.073, 2.756, 20.53], [1.194, 4.253, 14.119], [5.55, 9.755, 21.912], [8.213, 8.006, 20.81], [-0.083, 9.674, 16.601], [7.965, 1.007, 18.601], [3.79, 4.697, 14.862], [4.074, 6.255, 20.529], [2.96, 4.506, 20.822], [1.548, 9.762, 20.336], [4.836, 6.419, 16.688], [2.168, 5.555, 16.46], [6.403, 6.074, 12.159], [4.34, 6.351, 13.787], [0.538, 7.349, 13.465], [2.316, 6.635, 14.027], [5.184, 2.688, 16.568], [9.228, 10.186, 11.619], [6.498, 3.966, 14.994], [9.47, 1.259, 14.788], [-0.258, 3.102, 14.646], [8.271, 9.69, 14.285], [0.476, 0.547, 13.47], [7.768, 6.27, 16.756], [1.285, 3.139, 11.109]]}, "run_times": ["melt and quench of 2 cells with the learned potential PET-MAD, 64 runs (158 atoms): 2,712 to 5,168 s each on 4 vCPUs (AMD EPYC, Intel Xeon).", "r²SCAN relaxation, 124 runs (158 atoms): 103 to 993 s each on 16 vCPUs (AMD EPYC, Intel Xeon).", "HSE06 single point, 3 runs (158 atoms): 887 to 1,082 s each on 16 vCPUs (Intel Xeon)."]}